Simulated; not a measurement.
{"formula": "KBaB5O9", "space_group": "P2_1/c", "property": "a calculation that gave no result", "of": "a U for most anions' p and metals' d shells, and the gap", "method": {"name": "ACBN0, starting from the crystal as relaxed in r²SCAN", "program": "Octopus 16.4", "in_general": "ACBN0 gives most anions' p shells and most metals' filled or filling d shells a U, from their Hartree–Fock energy, self-consistently in PBEsol without spin–orbit coupling. Its orbitals aren't orthogonalised, which can change gaps by 1 eV. A magnet starts from its ground state's order, and its orbitals' states aren't searched. On 67 crystals, four magnetic, our tests missed measured gaps by 0.5 eV on average, and by up to 2.4. Our own scripts read the gaps from them."}, "notes": ["Its times may leave out other runs that it had begun."], "structure": {"cell": {"a": 6.69, "b": 14.509, "c": 8.482, "beta": 104.49}, "sites": [["K", "4e", 0.0335, 0.0856, 0.3411], ["Ba", "4e", 0.4079, 0.7273, 0.4442], ["B", "4e", 0.0457, 0.1537, 0.8599], ["B", "4e", 0.0847, 0.2443, 0.6185], ["B", "4e", 0.2968, 0.5617, 0.729], ["B", "4e", 0.3313, 0.1155, 0.7288], ["B", "4e", 0.42, 0.548, 0.1739], ["O", "4e", 0.0078, 0.1848, 0.0156], ["O", "4e", 0.0147, 0.7305, 0.7604], ["O", "4e", 0.0912, 0.5744, 0.6964], ["O", "4e", 0.2456, 0.1891, 0.6038], ["O", "4e", 0.2595, 0.1299, 0.8733], ["O", "4e", 0.2828, 0.0256, 0.6529], ["O", "4e", 0.361, 0.6356, 0.1486], ["O", "4e", 0.3691, 0.0264, 0.2698], ["O", "4e", 0.4372, 0.6313, 0.7273]], "relaxed_in": "r²SCAN", "starting_structure": "a measured one from the Crystallography Open Database"}, "notes_on_the_results": {"notes": ["The calculation was stopped at our limit on time or memory, which doesn't show that ACBN0 fails here."]}, "run_times": {"this_calculation": ["Octopus, PBEsol ACBN0 self-consistent DFT+U ground state, unfinished (64 atoms, 2×2×2 k-mesh, 40×50×86 real-space grid): 5.8 h on 32 vCPUs (Intel Xeon)."]}}